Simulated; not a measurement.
{"material": "amorphous Pb₅₀Ba₄₀Bi₁₀ oxide", "nominal_atomic_percent": {"Ba": 19.51, "Bi": 4.88, "O": 51.22, "Pb": 24.39}, "how_its_cells_were_made": "The learned potential PET-MAD-S 1.6 cooled 6 melts of about 100 atoms (starting temperature 3900 to 4500 K) at 86 to 98 K/ps, with its pressure corrected to DFT's, to 45% of their starting temperature, and then to 300 K in a few ps. VASP, in r²SCAN+rVV10 without spin, then relaxed each glass's atoms and volume at 0 K. Springs kept the hot anions from pairing. So fast a quench leaves more disorder than a real glass has, and the composition may really crystallise or unmix.", "cell": "Number 6 of 6. One cell's values scatter about the glass's.", "atoms_in_the_cell": {"Ba": 19, "Bi": 6, "O": 52, "Pb": 24}, "structure": {"method": "A learned potential's quench, last relaxed in r²SCAN+rVV10 by our DFT code.", "cubic_cell_side_angstrom": 13.031, "positions_angstrom": {"Ba": [[3.43, 12.86, 9.05], [5.74, 10.45, 5.21], [6.79, 4.49, 12.12], [10.96, 2.44, 1.68], [6.86, 1.93, 2.5], [8.27, 0.35, 5.69], [0.4, 11.31, 10.15], [12.99, 7.99, 7.39], [12.02, 11.6, 4.79], [3.97, 1.73, 12.93], [6.79, 8.21, 11.58], [4.2, 1.26, 5.33], [6.08, 6.31, 8.45], [8.48, 8.47, 6.02], [3.37, 7.12, 5.32], [0.28, 8.18, 12.2], [6.47, 1.57, 9.18], [1.21, 1.44, 2.86], [9.83, 10.71, 11.85]], "Bi": [[3.25, 5.97, 11.59], [2.3, 10.9, 6.18], [0.72, 4.62, 1.01], [10.31, 5.77, 12.72], [10.85, 0.78, 8.65], [8.93, 3.88, 8.27]], "O": [[3.49, 9.65, 4.51], [2.37, 9.09, 7.25], [6.42, 2.05, 6.63], [0.69, 8.77, 9.83], [8.11, 11.03, 7.09], [6.27, 8.65, 7.38], [8.54, 9.4, 9.7], [3.7, 5.73, 0.55], [12.07, 0.82, 12.84], [3.66, 1.19, 2.51], [10.18, 3.85, 9.97], [7.17, 4.04, 9.3], [6.04, 12.79, 4.1], [7.3, 1.99, 11.59], [2.8, 1.96, 7.49], [8.89, 1.41, 8.51], [7.79, 8.22, 3.59], [12.24, 10.52, 12.5], [11.91, 5.38, 7.67], [1.74, 5.04, 8.19], [5.18, 6.25, 10.89], [4.14, 11.78, 6.71], [0.23, 9.3, 4.52], [5.91, 10.37, 12.51], [1.55, 2.84, 0.26], [5.01, 12.94, 11.13], [1.35, 0.39, 5.08], [2.81, 7.92, 12.03], [3.1, 10.61, 10.17], [8.86, 6.16, 7.79], [8.71, 9.55, 0.8], [10.53, 12.0, 9.67], [9.63, 10.83, 3.8], [8.77, 6.47, 11.26], [10.87, 7.7, 5.83], [10.7, 12.69, 6.89], [5.91, 0.15, 0.94], [4.55, 4.9, 6.85], [11.6, 6.43, 11.11], [5.41, 3.3, 4.11], [1.9, 7.55, 2.84], [6.42, 7.6, 0.96], [11.98, 4.3, 12.93], [9.25, 3.92, 12.96], [5.46, 3.53, 1.05], [9.27, 1.1, 3.36], [0.92, 6.44, 5.55], [1.84, 0.21, 11.36], [12.96, 3.67, 2.64], [4.92, 6.35, 3.19], [11.89, 12.72, 2.5], [1.19, 12.14, 7.87]], "Pb": [[4.58, 12.26, 2.46], [12.86, 7.21, 3.8], [9.49, 2.22, 11.51], [3.95, 7.69, 1.5], [7.06, 6.32, 2.62], [3.79, 11.18, 12.17], [10.12, 10.65, 7.96], [0.44, 1.87, 11.52], [4.04, 4.23, 2.56], [3.46, 3.82, 8.48], [6.38, 4.08, 5.81], [6.69, 9.77, 1.59], [9.88, 7.38, 9.55], [0.14, 12.13, 0.65], [12.37, 4.69, 9.85], [2.88, 8.59, 9.42], [9.76, 8.89, 2.67], [6.9, 12.61, 12.16], [6.7, 10.34, 8.67], [0.78, 1.13, 6.99], [9.68, 12.35, 2.19], [1.85, 9.74, 3.03], [0.61, 4.47, 6.44], [10.42, 5.65, 6.05]]}}, "density": {"method": "The volume that VASP's r²SCAN+rVV10 gave after the learned potential's quench.", "known_error": "It was 4% from the measured density (root mean square) in 45 oxide glasses and dense films.", "g_per_cm3": 7.25}, "thermal_conductivity": {"method": "Calculated by the harmonic theory of Allen and Feldman, in r²SCAN+rVV10 without spin, by our plane-wave PAW DFT code. That relaxed the cell's atoms again at its volume, to 0.003 eV/Å, and found its force constants by perturbation theory, at 500 eV and Γ. They were interpolated to 4×4×4 wavevectors, with the long-ranged forces of the Born charges. A mode's diffusivity sums its couplings to the others by the heat flux, and we gave that sum's delta function a Gaussian's standard deviation of 0.51 meV, which is four spacings of the lower half of the modes. The modes have Bose–Einstein statistics, and the structure is frozen at every temperature. Anharmonicity, the long free paths of sound waves, any electrons' heat and a film's interfaces are left out.", "known_error": "It usually reads low, and it failed its check on films. For about 55 bulk oxide glasses at room temperature, it gave a median 0.8 of the measured value, and 0.65 to 1.1 for eight in ten. About a quarter of those were measured as diffusivities, which we multiplied by our own heat capacities. For 19 oxide and nitride films the median was 0.8 too, but that range was 0.5 to 1.6, and it predicted the changes between one laboratory's films no better than assuming none. In–Zn and In–Ga–Zn oxides read 0.45 to 0.75, and no oxide of Hf or Zr could be checked. Other temperatures are nearly unchecked, and the cold values can be much lower still, as Si₃N₄'s was at 100 K.", "at_300_k_w_per_m_k": 0.364, "along_x_y_and_z_at_300_k_w_per_m_k": [0.372, 0.358, 0.362], "by_temperature_w_per_m_k": {"100 K": 0.236, "150 K": 0.289, "200 K": 0.325, "250 K": 0.349, "300 K": 0.364, "400 K": 0.382, "500 K": 0.391, "600 K": 0.396}}, "dielectric_response": {"method": "Perturbation theory in r²SCAN+rVV10 by our DFT code, on a shifted 2×2×2 mesh, with the ions' part from the harmonic modes at Γ. One soft mode can dominate that part in a cell.", "known_error": "These weren't themselves checked against measurements. In 356 oxide cells both constants were a median 2% above those of a method in VASP, whose static constant erred by about 25% against measured oxides. That one was 1.6 to 1.8 times too high for five of nine films with much La or Zr, and only 0.4 to 0.6 of the four highest measured constants, those of Nb₂O₅, SrTa₂O₆, LaLuO₃ and a bismuth borate.", "electronic_dielectric_constant": 4.72, "static_dielectric_constant": 16.9, "mean_born_charges_e": {"Ba": 2.78, "Bi": 3.09, "O": -2.48, "Pb": 2.41}}, "run_times": ["r²SCAN+rVV10 relaxation, perturbation theory with a field and Allen–Feldman sums in our DFT code (101 atoms): 2,356 s on 16 vCPUs (AMD EPYC)."]}